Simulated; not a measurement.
{"formula": "C10H8ClCuN2S", "space_group": "P-1", "property": "refractive index and optical absorption", "method": {"name": "r²SCAN+rVV10 by independent particles, moved to HSE06's gap, without excitons, local fields, phonons or spin–orbit coupling", "program": "dft", "known_error": "In our tests on 54 crystals with direct gaps over 1.2 eV, it missed the refractive index measured below the gap by 3% on average, while Abbe numbers were about a quarter too high, and absorption near the edge was often only half the measured."}, "notes": ["Local fields would lower the index and the absorption most for light polarised perpendicular to its chains.", "The onsets share the error of HSE06's gap. In our tests on 80 compounds of Cu or Ag, HSE06 missed the measured gap by 0.35 eV on average, and was usually too narrow.", "The remaining notes are on the crystal's structure and ground state.", "r²SCAN binds monovalent Cu in halides too weakly against divalent Cu and the metal, by 0.3 to 0.5 eV for each Cu atom in our tests against measurement. So it makes the real CuCl, CuBr and CuI unstable, and halides with less Cu too stable.", "r²SCAN+rVV10 puts Cu's and Ag's filled d levels too high, so such a compound's gap is typically 0.6 to 1.1 eV too narrow, and can close."], "structure": {"cell": {"a": 7.583, "b": 8.58, "c": 9.324, "alpha": 70.62, "beta": 69.68, "gamma": 63.66}, "sites": [["N", "2i", 0.0454, 0.2314, 0.1683], ["N", "2i", 0.2124, 0.7221, 0.6021], ["H", "2i", 0.0952, 0.4651, 0.6188], ["H", "2i", 0.1803, 0.6166, 0.1715], ["H", "2i", 0.2748, 0.1931, 0.9696], ["H", "2i", 0.3607, 0.8841, 0.2203], ["H", "2i", 0.38, 0.43, 0.9667], ["H", "2i", 0.3534, 0.6642, 0.7781], ["H", "2i", 0.357, 0.1385, 0.6903], ["H", "2i", 0.3588, 0.2486, 0.4027], ["Cu", "2i", 0.0086, 0.9793, 0.8335], ["C", "2i", 0.0094, 0.5363, 0.7128], ["C", "2i", 0.0512, 0.6749, 0.7191], ["C", "2i", 0.1458, 0.5067, 0.1715], ["C", "2i", 0.1996, 0.7913, 0.4474], ["C", "2i", 0.197, 0.2734, 0.0576], ["C", "2i", 0.2524, 0.4071, 0.0564], ["C", "2i", 0.3658, 0.8339, 0.3424], ["C", "2i", 0.3663, 0.7111, 0.6536], ["C", "2i", 0.4774, 0.2409, 0.4469], ["C", "2i", 0.4776, 0.1796, 0.6066], ["S", "2i", 0.0117, 0.1703, 0.6058], ["Cl", "2i", 0.2673, 0.9031, 0.9519]], "relaxed_in": "r²SCAN+rVV10", "starting_structure": "a measured one from the Crystallography Open Database"}, "values": {"refractive_index_at_long_wavelengths": 1.98, "electronic_permittivity": 3.92, "refractive_index_at_589_nm": 2.16, "refractive_index_at_589_nm_by_polarisation": {"at 37° from b": 1.9, "at 53° from a": 2.17, "at 33° from c": 2.38}, "birefringence_at_long_wavelengths": 0.314, "birefringence_at_589_nm": 0.482, "abbe_number": null, "onset_of_direct_absorption_at_1_per_μm_eV": 2.46, "onset_above_band_gap_eV": 0.08, "onset_of_direct_absorption_at_10_per_μm_eV": 2.56, "direct_absorption_at_589_nm_per_μm": 0, "efficiency_of_an_ideal_solar_cell_0.5_μm_thick_by_direct_absorption_percent": 12.9}, "ground_state": {"method": "r²SCAN+rVV10", "program": "dft", "energy_above_hull_meV_per_atom": 254, "magnetic_order": "none"}, "notes_on_the_results": {"notes": ["Every transition is moved up by 1.06 eV, which makes the least direct gap 2.44 eV, as in HSE06. The band gap in HSE06 is 2.38 eV, and without phonons nothing is absorbed between the two.", "The transition across r²SCAN+rVV10's least direct gap, at Γ, is forbidden or nearly so: its Kane energy 2|p|²/m is under 0.01 eV. No transition at that point up to 3.0 eV higher has a mean Kane energy of 1 eV.", "Some polarisation reaches 1 per μm at 2.44 eV, and at 2.56 eV all of them do, a spread of 0.12 eV. The first polarisation lies at 27° from c and the last at 50° from a, 86° apart.", "Up to 9 eV, the mean ε₂, smoothed, has 7 peaks, of which the lowest in energy and the most prominent are 2.3 at 2.7 eV, 2.4 at 4.4 eV, 4.2 at 5.6 eV and 3.5 at 6.7 eV.", "The mean index rises by 0.5470 from 656 to 486 nm, for an Abbe number of 2.1, which doesn't count, since the crystal absorbs at or near those wavelengths.", "Sunlight (AM1.5G) offers 7.7 mA/cm² above the band gap of 2.38 eV, of which a film 500 nm thick on a mirror, with no reflection at its front, absorbs 6.8 by direct transitions. With only the radiative loss of a perfect absorber with that gap, a film's efficiency would be 12.9%.", "The remaining notes are on the crystal's structure and ground state.", "Its volume ends 6% smaller than in the measured structure from which it began. The calculation leaves out thermal and zero-point expansion."]}, "run_times": {"this_property": ["HSE06 single point with band energies (46 atoms, 36 k-points, bands at 6 k-points): 47 s on 32 vCPUs (AMD EPYC).", "r²SCAN+rVV10 single point with independent-particle optics, 2 runs (46 atoms, 48 k-points): 33 s (1 k-point for the optics, 56 empty bands) and 7.8 min (117 empty bands) on 16 vCPUs (AMD EPYC).", "Together these used 2.7 vCPU-hours."]}}